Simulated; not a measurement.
{"formula": "Ca2MgPd4Sb3", "space_group": "P-4m2", "property": "orbital make-up of the electronic states", "method": {"name": "r²SCAN, with Löwdin's projections of the states", "program": "our DFT code", "known_error": "In our tests on 61 crystals, our DFT code and VASP agreed within 0.05 eV on a centre and 1 point on a share nine times in ten, but another choice of orbitals often changes a share by 10 to 60% of itself, and typically moves a centre by 0.1 eV, or by 0.3 for an early metal's d and 0.7 for a metal's p."}, "notes": ["Our DFT code projects the states on free atoms' orbitals, made orthogonal by Löwdin's method, and our own script averages over energy, so counts and shares are approximate.", "A shell's centre is the mean energy of the middle 80% of its filled states, over all its element's atoms, and its marks are the means around their 10% and 90% points. Its count includes its share of the bonds, so a formally empty shell has one too.", "Energies are from the Fermi level, and states are counted down to −12 eV, or −17 for Sb 5s and Sb 5p. A shell may have gaps between its marks, so its centre is a mean and needn't be a level. Weight in a distant band can pull a mark far out, and the centre too.", "Densities of states are of both spins, and are converged to about 5%, except beside narrow peaks and in dips. Those at the Fermi level are averaged over about 0.1 eV, so beside a steep edge they take in its tail.", "The rest of the states lies in shells that aren't named, such as most elements' outer s, or in no orbital, as between the atoms. Most metals' empty p shells aren't projected on, so their neighbours' counts and shares take in part of that weight.", "The empty d shell of Ca is projected on for the shares, and not for the counts.", "The d shell of Ca is wide enough to take in part of the neighbours' states, so its weight at the Fermi level can be too high.", "These states are calculated without spin–orbit coupling, which would split Sb 5p."], "structure": {"cell": {"a": 4.429, "c": 11.118}, "sites": [["Ca", "2g", 0, 0.5, 0.2634], ["Mg", "1a", 0, 0, 0], ["Pd", "1c", 0.5, 0.5, 0.5], ["Pd", "1d", 0, 0, 0.5], ["Pd", "2g", 0, 0.5, 0.8656], ["Sb", "1b", 0.5, 0.5, 0], ["Sb", "2g", 0, 0.5, 0.6342]], "relaxed_in": "r²SCAN", "starting_structure": "a calculated one from the Alexandria database"}, "values": {"filled_shells": {"Pd 4d": {"electrons_per_atom": 9.5, "centre_eV": -3.35, "lower_mark_eV": -4.8, "upper_mark_eV": -1.8}, "Sb 5s": {"electrons_per_atom": 1.6, "centre_eV": -9.96, "lower_mark_eV": -10.7, "upper_mark_eV": -4.5}, "Sb 5p": {"electrons_per_atom": 4.0, "centre_eV": -3.37, "lower_mark_eV": -5.4, "upper_mark_eV": -0.6}}, "states_at_the_fermi_level_per_eV_per_atom": 0.42, "mean_states_per_eV_per_atom_in_ranges_from_the_fermi_level": {"−1.5 to 0 eV": 0.51, "−0.3 to 0 eV": 0.42, "0 to 0.3 eV": 0.42, "0 to 1.5 eV": 0.34}, "shares_at_the_fermi_level_percent": {"Sb 5p": 38, "Pd 4d": 27, "Ca 3d": 15, "Sb 5s": 3, "the rest": 17}, "states_at_the_fermi_level_per_eV_per_atom_of_its_element": {"Ca 3d": 0.32, "Pd 4d": 0.29, "Sb 5s": 0.041, "Sb 5p": 0.53}}, "ground_state": {"method": "r²SCAN", "program": "our DFT code", "energy_above_hull_meV_per_atom": 46, "magnetic_order": "none"}, "notes_on_the_results": {"notes": ["Within 1.5 eV of the Fermi level the density of states, per eV and atom and averaged over about 0.1 eV, is highest (0.62) at −0.80 eV. Within 1.5 eV of the Fermi level it is lowest (0.21) at the upper end of that range."]}, "run_times": {"this_property": ["Our DFT code, r²SCAN single point with density of states, 2 runs (10 atoms, 256 k-points, 1,350-point k-mesh for the density of states): 57 to 71 s each on 16 vCPUs (Intel Xeon).", "Of these, the runs added for the analysis of the shells (methods run: r²SCAN) used 19 vCPU-minutes.", "Of these, the runs added for the analysis of the Fermi level (methods run: r²SCAN) used 15 vCPU-minutes.", "A calculation may also rest on runs that weren't added for it."]}}